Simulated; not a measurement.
{"formula": "Nb8Co2PdSb4", "space_group": "I-42m", "property": "electric field gradients and quadrupole couplings", "method": {"name": "r²SCAN", "program": "our DFT code", "known_error": "In our tests on 74 crystals, none a known magnet or with a U, 83 quadrupole couplings lay typically 10% from the measured ones, but small ones can be far off, and in four salts with nearly degenerate d orbitals Fe's Mössbauer splittings were mostly 1.6 to 3 times too large."}, "notes": ["The gradients are for atoms at rest. Vzz is the tensor's principal value of largest size. A coupling is the size of eQVzz/h, for the isotope's tabulated quadrupole moment Q (Stone, IAEA, INDC(NDS)-0833, 2021).", "Spin–orbit coupling is left out, which can move the gradients at and beside Sb. In our tests it moved some heavy elements' by next to nothing, and Bi's in Bi₂Se₃ by over half.", "The gradient at Pd is what is left of large parts that cancel. In our repeats of gradients over 0.3 × 10²¹ V/m² that passed our other checks, our DFT code's and VASP's sizes differed by over a quarter at 3 of 36 sites of Pd and 12 of 55 of Pt.", "The remaining notes are on the crystal's structure and ground state.", "r²SCAN puts the magnetic metals Cr, Fe and Co too low in energy beside many of their compounds, so one that has been made can seem unstable, most of all where that element is among its competing phases.", "r²SCAN can give a metal moments that are too large, or that the real one lacks, and can choose the wrong order."], "caution": "Some of these results are doubtful; see the notes after them.", "values": {"sites": {"Nb": {"Vzz_1e21_V_per_m2": 6.46, "asymmetry": 0.68, "isotope": "93Nb", "quadrupole_coupling_size_MHz": 50.0, "highest_NQR_line_MHz": 8.01}, "Co": {"Vzz_1e21_V_per_m2": 0.88, "asymmetry": 0.72, "isotope": "59Co", "quadrupole_coupling_size_MHz": 8.93, "highest_NQR_line_MHz": 1.81}, "Pd": {"Vzz_1e21_V_per_m2": -0.75, "asymmetry": 0.05, "isotope": "105Pd", "quadrupole_coupling_size_MHz": 12.0, "highest_NQR_line_MHz": 3.61}, "Sb": {"Vzz_1e21_V_per_m2": 4.26, "asymmetry": 0.77, "isotope": "121Sb", "quadrupole_coupling_size_MHz": 56.0, "highest_NQR_line_MHz": 15.4}}}, "structure": {"cell": {"a": 10.512, "c": 4.937}, "sites": [["Nb", "16j", 0.0802, 0.2962, 0.242], ["Co", "4c", 0, 0.5, 0], ["Pd", "2a", 0, 0, 0], ["Sb", "8i", 0.1509, 0.1509, 0.7225]], "relaxed_in": "r²SCAN", "starting_structure": "a calculated one from the Materials Project"}, "ground_state": {"method": "r²SCAN", "program": "our DFT code", "energy_above_hull_meV_per_atom": 63, "magnetic_order": "antiferromagnetic"}, "notes_on_the_results": {"notes": ["By Löwdin's projections, Sb's p orbital along the axis of Vzz holds 1.20 electrons, and the two across it 1.19 each on average. These counts move charge from anions to cations, so they compare only between sites with like neighbours, and to about 0.03 electron. In our tests an imbalance of under 0.2 electron followed the gradient poorly.", "At Nb, Co and Pd, a coarser mesh of k-points may change the gradient by up to a quarter, or by 0.04 × 10²¹ V/m² where it is small.", "The gradients are those of the magnetic state, whose order, uneven filling of the orbitals or slight distortion can give a site a gradient or an asymmetry that the structure's symmetry forbids. Where it makes a site's atoms differ, the largest is given. Vzz runs from +4.10 to +4.26 at Sb. An NQR line leaves out the hyperfine field of that order, which would split it."]}, "run_times": {"this_property": ["Our DFT code, r²SCAN single point with electric field gradients, 2 runs (30 atoms, spin-polarised): 4.5 min (96 k-points) and 7.4 min (192 k-points) on 16 vCPUs (Intel Xeon).", "Our DFT code, r²SCAN single point, 2 runs (30 atoms, 180 k-points, spin-polarised): 4.3 to 10 min each on 16 vCPUs (Intel Xeon).", "Together these used 7.0 vCPU-hours."]}}